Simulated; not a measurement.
{"formula": "La3Au3Bi4", "space_group": "I-43d", "property": "phonon spectrum", "method": {"name": "harmonic phonons by finite displacements in r²SCAN+rVV10", "program": "The DFT code for the forces and phonopy 4.13 for the interpolation, with our own scripts for the force constants and sums", "known_error": "In our tests of r²SCAN on insulators without moments, the highest optical frequency at Γ, without any longitudinal shift, was typically 1.3% from the measured one (91 crystals) and the entropy at 298 K 1.2% (62), with nine in ten within about 6 and 4%, but one soft polar mode was 30% too low."}, "notes": ["The force constants are from frozen waves at 3 distinct wavevectors, on a superlattice that is at least 17 Å across.", "The LO–TO splitting is from Born charges and ε∞ found by perturbation theory with r²SCAN.", "The optical frequencies at Γ are without the shift of the longitudinal modes.", "The sums over the modes are given whether or not the crystal survives to each temperature, and leave out anharmonicity and thermal expansion.", "An instability between the calculated wavevectors could be missed, as could a weak one to a uniform strain.", "The Debye temperature is that of a Debye spectrum with the same mean frequency, and can lie far from the usual one, which rests on the sound waves.", "The dispersion's lines are in the reciprocal axes of the conventional cell, and run from Γ up to the wave that doubles the primitive cell. A point with * is interpolated, which is least sure for the lowest branches, and can make a real mode imaginary. At ζ = 0 the longitudinal modes have their shift for that direction.", "The vibrations are calculated without spin–orbit coupling, which can shift them with such heavy atoms.", "The remaining notes are on the crystal's structure and ground state.", "The ground state's band edges weren't searched for again with spin–orbit coupling, so its gap with that may be too wide. The ground state's two gaps alone don't show whether spin–orbit coupling has inverted the bands.", "Without spin–orbit coupling, the gap in r²SCAN+rVV10 of a compound of Pb, Bi or Po can be far wider than the real one, as it is in PbTe and Bi₂Te₃.", "With spin–orbit coupling a gap in r²SCAN+rVV10 is usually too narrow, unless the bands are inverted, so it needn't be nearer the real one than the gap without."], "structure": {"cell": {"a": 10.334}, "sites": [["La", "12a", 0.375, 0, 0.25], ["Au", "12b", 0.875, 0, 0.25], ["Bi", "16c", 0.0874, 0.0874, 0.0874]], "relaxed_in": "r²SCAN+rVV10", "starting_structure": "a calculated one from the Materials Project"}, "values": {"has_imaginary_modes": false, "highest_frequency_cm-1": 136, "optical_frequencies_at_gamma_cm-1": [46, 46, 46, 46, 46, 46, 50, 50, 50, 53, 57, 57, 58, 58, 58, 72, 73, 73, 73, 77, 77, 85, 85, 85, 90, 90, 90, 93, 93, 93, 102, 102, 102, 104, 104, 104, 107, 108, 108, 112, 112, 112, 114, 117, 117, 117, 119, 119, 119, 123, 123, 123, 132, 132, 132, 132, 132], "highest_longitudinal_frequency_at_gamma_cm-1": 134, "frequencies_at_zone_boundary_cm-1": {"N": [35, 35, 38, 38, 46, 46, 48, 48, 51, 51, 54, 54, 56, 56, 58, 58, 60, 60, 72, 72, 73, 73, 79, 79, 79, 79, 82, 82, 88, 88, 90, 90, 94, 94, 100, 100, 101, 101, 103, 103, 108, 108, 112, 112, 115, 115, 118, 118, 120, 120, 122, 122, 124, 124, 127, 127, 132, 132, 135, 135], "H": [42, 42, 42, 42, 50, 50, 50, 50, 50, 50, 52, 52, 63, 63, 63, 63, 63, 63, 66, 66, 78, 78, 78, 78, 78, 78, 86, 86, 86, 86, 92, 92, 92, 92, 92, 92, 101, 101, 101, 101, 101, 101, 116, 116, 116, 116, 116, 116, 118, 118, 118, 118, 122, 122, 133, 133, 133, 133, 133, 133]}, "dispersion_cm-1": {"(ζ, 0, 0)": {"ζ = 0": [0, 0, 0, 46, 46, 46, 46, 46, 46, 50, 50, 50, 53, 57, 57, 58, 58, 58, 73, 73, 73, 73, 77, 77, 85, 85, 85, 90, 90, 90, 93, 93, 93, 102, 102, 102, 104, 104, 104, 107, 108, 108, 112, 112, 114, 116, 117, 117, 119, 119, 119, 119, 123, 123, 123, 132, 132, 132, 132, 134], "ζ = 1/2*": [28, 28, 44, 44, 46, 46, 47, 49, 49, 52, 52, 54, 54, 57, 57, 57, 57, 59, 72, 72, 72, 74, 79, 81, 81, 83, 84, 84, 85, 85, 91, 91, 94, 97, 97, 101, 101, 103, 103, 103, 107, 110, 110, 114, 114, 115, 118, 118, 119, 119, 119, 121, 123, 123, 125, 132, 132, 133, 133, 136], "ζ = 1": [42, 42, 42, 42, 50, 50, 50, 50, 50, 50, 52, 52, 63, 63, 63, 63, 63, 63, 66, 66, 78, 78, 78, 78, 78, 78, 86, 86, 86, 86, 92, 92, 92, 92, 92, 92, 101, 101, 101, 101, 101, 101, 116, 116, 116, 116, 116, 116, 118, 118, 118, 118, 122, 122, 133, 133, 133, 133, 133, 133]}, "(ζ, ζ, 0)": {"ζ = 0": [0, 0, 0, 46, 46, 46, 46, 46, 46, 50, 50, 50, 53, 57, 57, 58, 58, 58, 73, 73, 73, 73, 77, 77, 85, 85, 85, 90, 90, 90, 93, 93, 93, 102, 102, 102, 104, 104, 104, 107, 108, 108, 112, 112, 114, 116, 117, 117, 119, 119, 119, 119, 123, 123, 123, 132, 132, 132, 132, 134], "ζ = 1/4*": [19, 21, 37, 44, 44, 45, 46, 47, 48, 51, 52, 52, 54, 55, 56, 57, 57, 58, 72, 73, 73, 73, 78, 79, 82, 83, 84, 85, 86, 87, 93, 93, 96, 99, 99, 100, 102, 104, 104, 106, 108, 108, 112, 113, 115, 116, 117, 118, 118, 119, 119, 121, 123, 124, 124, 131, 132, 133, 134, 135], "ζ = 1/2": [35, 35, 38, 38, 46, 46, 48, 48, 51, 51, 54, 54, 56, 56, 58, 58, 60, 60, 72, 72, 73, 73, 79, 79, 79, 79, 82, 82, 88, 88, 90, 90, 94, 94, 100, 100, 101, 101, 103, 103, 108, 108, 112, 112, 115, 115, 118, 118, 120, 120, 122, 122, 124, 124, 127, 127, 132, 132, 135, 135]}, "(ζ, ζ, ζ)": {"ζ = 0": [0, 0, 0, 46, 46, 46, 46, 46, 46, 50, 50, 50, 53, 57, 57, 58, 58, 58, 73, 73, 73, 73, 77, 77, 85, 85, 85, 90, 90, 90, 93, 93, 93, 102, 102, 102, 104, 104, 104, 107, 108, 108, 112, 112, 114, 116, 117, 117, 119, 119, 119, 119, 123, 123, 123, 132, 132, 132, 132, 134], "ζ = 1/2*": [40, 40, 41, 41, 41, 41, 44, 44, 52, 52, 52, 52, 55, 55, 59, 59, 59, 59, 75, 75, 75, 75, 76, 76, 80, 80, 80, 80, 87, 87, 95, 95, 96, 96, 96, 96, 99, 99, 99, 99, 111, 111, 113, 113, 115, 115, 115, 115, 123, 123, 123, 123, 123, 123, 129, 129, 129, 129, 135, 135], "ζ = 1": [42, 42, 42, 42, 50, 50, 50, 50, 50, 50, 52, 52, 63, 63, 63, 63, 63, 63, 66, 66, 78, 78, 78, 78, 78, 78, 86, 86, 86, 86, 92, 92, 92, 92, 92, 92, 101, 101, 101, 101, 101, 101, 116, 116, 116, 116, 116, 116, 118, 118, 118, 118, 122, 122, 133, 133, 133, 133, 133, 133]}}, "density_of_states": {"bin_width_cm-1": 10, "percent_of_modes": [0, 0, 1, 3, 10, 15, 2, 10, 10, 10, 9, 13, 10, 7]}, "mean_frequency_cm-1": 87, "mean_frequency_by_element_cm-1": {"La": 99, "Au": 78, "Bi": 85}, "debye_temperature_of_the_mean_frequency_K": 167, "widest_gap_cm-1": 0, "zero_point_energy_meV_per_atom": 16.2, "vibrational_free_energy_meV_per_atom": {"50 K": 15, "100 K": 6, "200 K": -27, "298 K": -72, "600 K": -253, "1000 K": -555}, "vibrational_entropy_J_per_K_mol_atoms": {"50 K": 9.7, "100 K": 22.8, "200 K": 38.8, "298 K": 48.5, "600 K": 65.8, "1000 K": 78.5}, "isochoric_heat_capacity_J_per_K_mol_atoms": {"50 K": 15.2, "100 K": 21.7, "200 K": 24.1, "298 K": 24.5, "600 K": 24.8, "1000 K": 24.9}, "isochoric_specific_heat_at_298_K_J_per_g_K": 0.133, "mean_on_site_force_constant_N_per_m": {"La": 86, "Au": 84, "Bi": 98}, "rms_displacement_along_one_axis_at_298_K_Å": {"La": 0.091, "Au": 0.104, "Bi": 0.088}, "rms_displacement_along_one_axis_at_0_K_Å": {"La": 0.037, "Au": 0.037, "Bi": 0.033}}, "ground_state": {"method": "r²SCAN+rVV10", "program": "dft", "energy_above_hull_meV_per_atom": 0, "magnetic_order": "none"}, "notes_on_the_results": {"notes": ["The zone's boundary is listed only where a wave doubles the cell. The softest mode there has 42% of its kinetic energy on Au, 38% on Bi and 20% on La, and moves the atoms mostly across the wavevector. Au moves furthest.", "The spectrum has no gap wider than 6 cm⁻¹."]}, "run_times": {"this_property": ["r²SCAN+rVV10 single point (20 atoms, 128 k-points): 83 s on 4 vCPUs (AMD EPYC).", "r²SCAN+rVV10 single point, 24 runs: from 79 s (20 atoms, 128 k-points) to 6.9 min (40 atoms, 64 k-points) on 16 vCPUs (AMD EPYC), summing to 98 min.", "r²SCAN DFPT permittivity and Born charges with their ground state (20 atoms, 5×5×5 k-mesh, further k-points of its own for the field's response): 3.4 min on 16 vCPUs (AMD EPYC).", "phonopy, phonon spectrum and thermal properties from given force constants (20 atoms): 2 s on 4 vCPUs (AMD EPYC).", "phonopy, phonon density of states from given force constants (20 atoms): 2 s on 4 vCPUs (AMD EPYC).", "phonopy, phonon dispersion from given force constants (20 atoms): 2 s on 4 vCPUs (AMD EPYC).", "Together these used 27 vCPU-hours."]}}